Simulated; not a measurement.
{"formula": "C34H20CaO8", "space_group": "P-1", "property": "relaxed structure and formation energy", "method": {"name": "r²SCAN+rVV10", "program": "dft", "known_error": "On molecular and organic crystals with hydrogen in our tests, none with a Hubbard U, it put 14 formation energies 0.1 eV per atom below their measured enthalpies, and made volumes 5% too small, on average. Its competing phases and elements may have used one too. Put on one zero, their energies agreed within 0.13 meV per atom in nine of ten, but about one magnetic run in fifty ended in another state."}, "notes": ["The hull is built from a list of measured and predicted phases of these elements, in the same method. Most of those were relaxed by a learned potential and then loosely by DFT, which in a few left the potential's cell as it was.", "The formation energy leaves out zero-point energy, which matters with so much hydrogen.", "An organic compound can lie far above the hull and still keep, since its bonds change only over high barriers.", "The groups are judged by their atoms' distances, and leave out bonds to metals.", "A label such as H1 counts that element's sites, in the structure's order.", "The formation energy is relative to fcc Ca, H₂ molecules, graphite and O₂ molecules.", "Our list of phases has no other structure of this formula, so none was compared.", "The gap in r²SCAN+rVV10 is typically 20 to 30% too narrow, by our tests."], "structure": {"cell": {"a": 4.983, "b": 10.962, "c": 15.073, "alpha": 83.25, "beta": 84.5, "gamma": 83.46}, "sites": [["Ca", "1a", 0, 0, 0], ["H", "2i", 0.0302, 0.2736, 0.5174], ["H", "2i", 0.0325, 0.1142, 0.2531], ["H", "2i", 0.0272, 0.3116, 0.8834], ["H", "2i", 0.1261, 0.5634, 0.2536], ["H", "2i", 0.1582, 0.2228, 0.3757], ["H", "2i", 0.3084, 0.8634, 0.2718], ["H", "2i", 0.355, 0.3846, 0.2131], ["H", "2i", 0.3856, 0.1885, 0.055], ["H", "2i", 0.4744, 0.4925, 0.3367], ["H", "2i", 0.4749, 0.7458, 0.4112], ["C", "2i", 0.021, 0.7425, 0.6586], ["C", "2i", 0.022, 0.3735, 0.5084], ["C", "2i", 0.0509, 0.3698, 0.742], ["C", "2i", 0.089, 0.8034, 0.7274], ["C", "2i", 0.0824, 0.5623, 0.5686], ["C", "2i", 0.1023, 0.4319, 0.5771], ["C", "2i", 0.1369, 0.3008, 0.8188], ["C", "2i", 0.1704, 0.6322, 0.6366], ["C", "2i", 0.1907, 0.3546, 0.6585], ["C", "2i", 0.3109, 0.756, 0.7752], ["C", "2i", 0.3681, 0.8158, 0.8531], ["C", "2i", 0.3703, 0.2176, 0.8142], ["C", "2i", 0.4013, 0.5896, 0.682], ["C", "2i", 0.4162, 0.2664, 0.6535], ["C", "2i", 0.4697, 0.6499, 0.7508], ["C", "2i", 0.4746, 0.1514, 0.8982], ["C", "2i", 0.491, 0.7995, 0.2691], ["O", "2i", 0.2145, 0.9015, 0.8815], ["O", "2i", 0.2844, 0.8938, 0.103], ["O", "2i", 0.3066, 0.1472, 0.9684], ["O", "2i", 0.4095, 0.2306, 0.1104]], "relaxed_in": "r²SCAN+rVV10", "before_relaxation": {"source": "a measured one from the Crystallography Open Database", "space_group": "P-1", "cell": {"a": 5.101, "b": 10.871, "c": 15.236, "alpha": 83.13, "beta": 85.98, "gamma": 83.03}, "sites": [["Ca", "1a", 0, 0, 0], ["H", "2i", 0.0278, 0.2858, 0.5174], ["H", "2i", 0.0294, 0.1253, 0.2572], ["H", "2i", 0.0356, 0.3095, 0.8718], ["H", "2i", 0.1048, 0.5744, 0.2561], ["H", "2i", 0.1367, 0.2267, 0.3722], ["H", "2i", 0.3451, 0.8532, 0.2652], ["H", "2i", 0.3857, 0.3744, 0.2204], ["H", "2i", 0.4015, 0.1874, 0.0703], ["H", "2i", 0.4928, 0.4746, 0.336], ["H", "2i", 0.4987, 0.7451, 0.3951], ["C", "2i", 0.0117, 0.7425, 0.6592], ["C", "2i", 0.0164, 0.3724, 0.5104], ["C", "2i", 0.0473, 0.3691, 0.7417], ["C", "2i", 0.0763, 0.8036, 0.7278], ["C", "2i", 0.0814, 0.5631, 0.5678], ["C", "2i", 0.0976, 0.432, 0.5782], ["C", "2i", 0.133, 0.3007, 0.8186], ["C", "2i", 0.1672, 0.6348, 0.6365], ["C", "2i", 0.1858, 0.3548, 0.6605], ["C", "2i", 0.2999, 0.7586, 0.7745], ["C", "2i", 0.3544, 0.819, 0.8529], ["C", "2i", 0.3637, 0.2187, 0.817], ["C", "2i", 0.3965, 0.5941, 0.6808], ["C", "2i", 0.4109, 0.2684, 0.6587], ["C", "2i", 0.462, 0.6545, 0.7498], ["C", "2i", 0.4679, 0.1531, 0.9017], ["C", "2i", 0.4986, 0.7977, 0.2635], ["O", "2i", 0.1975, 0.9008, 0.8819], ["O", "2i", 0.2948, 0.8889, 0.0973], ["O", "2i", 0.3045, 0.1458, 0.9698], ["O", "2i", 0.4204, 0.2241, 0.113]]}}, "values": {"formation_energy_eV_per_atom": -0.32, "energy_above_hull_meV_per_atom": 184, "cohesive_energy_eV_per_atom": 5.62, "band_gap_eV": 2.74, "gap_is_direct": false, "least_direct_gap_eV": 2.83, "density_g_per_cm3": 1.22, "volume_Å3_per_atom": 12.85, "magnetic_order": "none", "covalent_groups_of_non_metals_per_formula_unit": {"C34H20O8": 1}, "dimensions_of_bonding": 3, "is_polar": false, "nearest_neighbours_Å": {"H–O": 1.02, "H–C": 1.08, "C–O": 1.23, "C–C": 1.38, "Ca–O": 2.31}, "neighbours": {"Ca": "6 O (2 at 2.31, 2 at 2.32 and 2 at 2.33 Å) [CaO₆ octahedron, angles 86 to 94°]", "H1, H2, H3, H4, H5, H6, H7, H9 and H10": "1 C at 1.08 Å", "H8": "1 O at 1.02 Å, facing 1 O at 1.53 Å (O–H···O 169°)", "C1, C2, C3, C4, C7, C13, C14, C15 and C17": "1 H at 1.08 Å and 2 C at 1.38 to 1.40 Å (C–C–C 120 to 123°)", "C5, C6, C8, C9, C10 and C12": "3 C at 1.39 to 1.49 Å", "C11 and C16": "2 O at 1.23 to 1.31 Å (123 to 124° apart) and 1 C at 1.48 to 1.49 Å", "O1, O2 and O3": "1 C at 1.23 to 1.28 Å and 1 Ca at 2.31 to 2.33 Å", "O4": "1 H at 1.02 Å and 1 C at 1.31 Å"}, "lowest_mixture_of_other_formulas": [{"formula": "C", "share_of_atoms": 0.484}, {"formula": "CaCO3·6H2O", "space_group": "C2/c", "share_of_atoms": 0.304, "formation_energy_eV_per_atom": -1.38, "structure_is_from": "the Materials Project"}, {"formula": "CH4", "space_group": "I-43m", "share_of_atoms": 0.198, "formation_energy_eV_per_atom": -0.258, "structure_is_from": "the Materials Project"}, {"formula": "CaCO3", "space_group": "Pnma", "share_of_atoms": 0.013, "formation_energy_eV_per_atom": -2.484, "structure_is_from": "the Materials Project"}], "energy_above_that_mixture_meV_per_atom": 184}, "measured": ["Measured at 100 K: a = 5.101 Å, b = 10.871 Å, c = 15.236 Å, α = 83.13°, β = 85.98° and γ = 83.03° (Chen et al., Journal of the American Chemical Society, 2015; COD 4123753). The relaxed volume is 2.6% smaller. In the measured cell, the relaxed fractional coordinates put every atom but H within 0.12 Å of its measured place, and every H within 0.27 Å. A measured place of H is often rough, above all where it was found with X-rays, which hardly see H and put it too near the atom that it is bonded to."], "notes_on_the_results": {"notes": ["DFT reaches this structure both by itself and after a learned potential has taken the relaxation's first steps. No distortion of lower symmetry was looked for, except any that an order of spins or orbitals brings, so the crystal may be unstable against one.", "No moments survive from a start with parallel spins.", "The band gap is indirect, from the zone-boundary point k = (0.5, 0, 0.5) to the zone-boundary point k = (0, 0.5, 0.5). The least direct gap lies at the zone-boundary point k = (0.5, 0.5, 0). Here k is in the reciprocal axes of the conventional cell."]}, "run_times": {"relaxation_and_ground_state": ["The learned potential PET-MAD, first guess at the structure, which DFT may not use (63 atoms): 41 s on 4 vCPUs (AMD EPYC).", "r²SCAN+rVV10 single point, 3 runs (63 atoms): from 25 s (12 k-points, spin-polarised) to 39 s (56 k-points) on 16 vCPUs (AMD EPYC), summing to 1.7 min.", "r²SCAN+rVV10 relaxation, 4 runs (63 atoms): from 15 s (16 k-points, 2 steps) to 66 s (12 k-points, 15 steps) on 16 vCPUs (AMD EPYC), summing to 2.8 min.", "r²SCAN+rVV10 single point with band energies, 2 runs (63 atoms, 16 k-points): 23 s (bands at 52 k-points) and 33 s (bands at 59 k-points) on 16 vCPUs (AMD EPYC).", "Together these used 89 vCPU-minutes."]}}